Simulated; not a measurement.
{"formula": "YbH2", "space_group": "P6_3/mmc", "property": "Bader charges", "method": {"name": "r²SCAN, with Bader's analysis of the density", "program": "our DFT code", "known_error": "In our tests on over 100 crystals, our DFT code's and VASP's mean charges of an element differed by 0.01 e in the median, and by about 0.3 e at most, in perchlorates, where our DFT code's match a calculation with all the electrons."}, "notes": ["A Bader charge is not an oxidation state: in a salt it's usually smaller, and in an alloy it also counts how the atoms share the space.", "Our own script averages the atoms' charges, and gives any maximum of the density on a bond between two like atoms of a non-metal or metalloid to those atoms.", "Electrons between the atoms, as in an electride, count as an atom's unless the density has a maximum there.", "The values leave out spin–orbit coupling.", "The remaining notes are on the crystal's structure and ground state.", "r²SCAN binds trivalent Yb too weakly, by about 0.6 eV for each Yb atom beyond its usual error, and divalent YbCl₂ by 0.4, in our tests against measurement."], "caution": "The crystal's structure or ground state is in some doubt; see the notes after the results.", "values": {"mean_charges_e": {"Yb": 1.42, "H": -0.71}, "mean_basin_volumes_Å3": {"Yb": 15.3, "H": 8.0}}, "structure": {"cell": {"a": 3.727, "c": 5.21}, "sites": [["Yb", "2c", "1/3", "2/3", 0.25], ["H", "2a", 0, 0, 0], ["H", "2d", "1/3", "2/3", 0.75]], "relaxed_in": "r²SCAN", "starting_structure": "a calculated one from the Open Quantum Materials Database"}, "ground_state": {"method": "r²SCAN", "program": "our DFT code", "energy_above_hull_meV_per_atom": 58, "magnetic_order": "none"}, "notes_on_the_results": {"notes": ["The remaining notes are on the crystal's structure and ground state.", "The crystal lies 58 meV per atom above another structure of this formula, one from the Materials Project in space group Fm-3m.", "r²SCAN puts ytterbium's filled 4f states too high, which often closes a gap. In that functional the crystal's electrons nearly fill whole bands, so the real one may well be a semiconductor.", "Spin–orbit coupling takes the ground state's density of states at the Fermi level from 0.13 to 0.26 per eV per atom."]}, "run_times": {"this_property": ["Our DFT code, r²SCAN single point with Bader charges (6 atoms, 1,690 k-points): 10 s on 4 vCPUs (AMD EPYC)."]}}